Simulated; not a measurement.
{"formula": "BaGe2", "space_group": "I4_1/amd", "property": "the band gap in the modified Becke–Johnson potential, a semilocal stand-in for a hybrid", "method": {"name": "the mBJ potential, starting from the crystal as relaxed in r²SCAN", "program": "VASP 6.6.1", "run_in": "mBJ", "in_general": "Tran and Blaha's potential (2009) is made for gaps. It is self-consistent on the ground state's structure and magnetic order, without spin–orbit coupling. In our tests against measured gaps, it erred by 0.2 eV without bias for 29 common s–p semiconductors, where r²SCAN was 0.55 too low. mBJ averaged 0.7 too low for wide-gap insulators, 0.4 for empty d shells and 1.3 for copper(I). Open d shells can be far off. VASP gives the potential and its levels, and our own scripts find the band edges.", "caveats": ["The authors of mBJ fitted its two parameters to the measured band gaps of 23 solids, and this crystal may have been among them."]}, "values": {"band_gap_in_mBJ_in_eV": 0, "excess_of_the_least_direct_gap_over_the_band_gap_in_mBJ_in_eV": null}, "structure": {"origin_choice": 2, "cell": {"a": 4.793, "c": 14.722}, "sites": [["Ba", "4a", 0, 0.75, 0.125], ["Ge", "8e", 0, 0.25, 0.292]], "relaxed_in": "r²SCAN", "starting_structure": "a measured one from the Crystallography Open Database"}, "notes_on_the_results": {"notes": ["Band gap in mBJ, by VASP, on the structure that r²SCAN gave: none, as the valence and conduction bands overlap, by at least 0.62 eV.", "The potential's strength c, which follows from the cell's mean of |∇ρ|/ρ, is 1.15. Becke and Johnson's own potential has c = 1.", "Band gap in r²SCAN itself, by our DFT code in the ground state: none, as the valence and conduction bands overlap, by at least 0.63 eV."]}, "run_times": {"this_calculation": ["VASP, mBJ ground state and band-edge search (6 atoms, 147 k-points): 94 s on 16 vCPUs (Intel Xeon)."]}}